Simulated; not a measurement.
{"formula": "Sr2AgIrO6", "space_group": "P-1", "property": "magnetic ordering temperature, exchange couplings and magnons", "method": {"name": "r²SCAN linear response, with a classical Monte Carlo", "program": "The DFT code and UppASD 6.0.2", "known_error": "Our tests had too few crystals with such spins to give its error."}, "notes": ["These values belong to the calculated collinear order, which may well not be the real one, and another order would have others.", "The spins are turned slightly, with all the electrons free to relax, and the energy is mapped on E = −Σ J e·e over pairs of unit vectors, so a positive J favours parallel spins.", "The magnons are from linear spin-wave theory without anisotropy.", "The Curie–Weiss temperature is much rougher than an ordering temperature, and can have the wrong sign where couplings compete.", "A coupling's neighbours are the number of such pairs that an atom of its first site has, on average.", "An element's sites are numbered as they come in the structure.", "The values leave out spin–orbit coupling.", "The remaining notes are on the crystal's structure and ground state.", "The magnetic orders were compared without spin–orbit coupling, which is strong on Ir, and can change which is lowest.", "r²SCAN can choose the wrong magnetic order, or give one to a crystal that really has none."], "caution": "The crystal's structure or ground state is in some doubt; see the notes after the results.", "structure": {"cell": {"a": 5.815, "b": 6.119, "c": 7.799, "alpha": 86.46, "beta": 87.59, "gamma": 82.81}, "sites": [["Ag", "2i", 0.2419, 0.2532, 0.2514], ["Sr", "2i", 0.2573, 0.7398, 0.4898], ["Sr", "2i", 0.2634, 0.7755, 0.0044], ["Ir", "2i", 0.2397, 0.2516, 0.7514], ["O", "2i", 0.0615, 0.5789, 0.2557], ["O", "2i", 0.0896, 0.0024, 0.6998], ["O", "2i", 0.1742, 0.187, 0.9926], ["O", "2i", 0.3077, 0.3206, 0.5107], ["O", "2i", 0.3982, 0.4931, 0.7992], ["O", "2i", 0.4655, 0.94, 0.2383]], "relaxed_in": "r²SCAN", "starting_structure": "a calculated one from the Alexandria database"}, "values": {"neel_temperature_K": 103, "mean_field_temperature_K": 206, "curie_weiss_temperature_K": -66, "model_keeps_the_order": true, "magnon_bandwidth_meV": 204, "fastest_magnon_speed_km_per_s": 16, "slowest_magnon_speed_km_per_s": 3.5, "mean_spins_with_what_they_induce_μB": {"Ag": 0.52, "Ir": 2.52}, "chief_couplings": [{"pair": "Ag–Ir", "distance_Å": 3.86, "neighbours": 1, "spins": "opposed", "J_meV": -25.4}, {"pair": "Ag–Ir", "distance_Å": 3.9, "neighbours": 2, "spins": "opposed", "J_meV": -8.0}, {"pair": "Ag–Ir", "distance_Å": 4.04, "neighbours": 1, "spins": "parallel", "J_meV": 3.2}, {"pair": "Ag–Ir", "distance_Å": 4.42, "neighbours": 1, "spins": "parallel", "J_meV": 1.3}, {"pair": "Ir–Ir", "distance_Å": 5.52, "neighbours": 1, "spins": "parallel", "J_meV": 4.8}, {"pair": "Ir–Ir", "distance_Å": 5.56, "neighbours": 1, "spins": "opposed", "J_meV": -5.6}, {"pair": "Ag–Ag", "distance_Å": 7.8, "neighbours": 2, "spins": "parallel", "J_meV": 1.8}]}, "ground_state": {"method": "r²SCAN", "program": "dft", "energy_above_hull_meV_per_atom": 28, "magnetic_order": "antiferromagnetic", "kind_of_order_is_decided_in_this_method": false}, "notes_on_the_results": {"notes": ["In this calculation it is an insulator, with a gap of 0.42 eV. That is judged on a k-mesh, between whose points so narrow a gap may close. The moments on O2 (0.26 μB), O5 (0.29 μB) and O6 (0.20 μB) count as induced, and not as spins. Induced moments are by Hirshfeld's partitioning. Divalent silver is like divalent copper, for which KCuF₃ came out over four times too warm, and it has hardly been tested here.", "All of one atom's couplings add up to: Ag +49.7, Ir +56.3 meV. In such a sum each counts as positive where it favours this order. The model fades them out between 7 and 14 Å, and each sum is of the faded ones, though the chief couplings are given whole. In the model, parallel spins lie 46 meV per spin above this order, with the structure held.", "In the model this order is stable against every small turn, so no spiral, canting or other order lies lower.", "The response is on a k-mesh of 72 points, with a smearing of 0.05 eV.", "Moments on 4d and 5d elements, here Ir, often shrink when they're turned far, which this model leaves out.", "With the same couplings, quantum spins that all had one S would have mean-field and Curie–Weiss temperatures (S + 1)/S times as large as these classical ones. But the model's moments differ in size, and if the real spins do too, no such factor holds.", "The remaining notes are on the crystal's structure and ground state.", "The crystal's relaxation began in space group R3 with 10 atoms in the primitive cell, and didn't keep that symmetry.", "The magnetic order is undecided, since the states that were compared may fill their orbitals differently.", "Without a U, the gap in r²SCAN of a compound with moments on an open d shell can be several times too narrow."]}, "run_times": {"this_property": ["r²SCAN single point (40 atoms, 30 k-points, spin-polarised, light settings): 20 s on 16 vCPUs (AMD EPYC).", "r²SCAN single point with exchange couplings (40 atoms, 72 k-points, spin-polarised): 8.2 min on 16 vCPUs (Intel Xeon).", "UppASD, classical Heisenberg Monte Carlo temperature scan with the model's ground state and spin waves (8 spins and 640 couplings per cell, supercells of some thousands of spins): 2.6 min on 2 vCPUs (AMD EPYC).", "Together these used 2.3 vCPU-hours."]}}